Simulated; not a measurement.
{"formula": "Sc2NiGa", "space_group": "Fm-3m", "property": "optical response and colour of a metal", "method": {"name": "r²SCAN", "program": "dft", "known_error": "In our tests on 21 metals, its reflectance near 633 nm missed the measured one by 4 percentage points in the median, but by 19 to 28 in copper, TiN and AuAl₂, and in an earlier test by 38 in VN."}, "notes": ["The spectrum is that of independent particles, without local fields or spin–orbit coupling. The free electrons' damping isn't calculated, but taken as 0.1 eV. The transitions between bands are smeared by 0.1 eV, and their lifetimes, which would smooth peaks and dips, are left out.", "A reflectance is a flat surface's at normal incidence, and the colour is that of its mirror reflection in daylight. They and ε are means over polarisations. The film is free-standing and has that mean ε, and the sunlight is AM1.5G. The sphere is far smaller than the wavelength, and a value for a range is a mean over photon energy. The dip is the lowest clear local minimum from 390 to 750 nm, and its place is only rough.", "These are the figures of the magnetic order that is given, and can change much with that order. The plasma energy and colour can be far off if the moments are false. Its magnetic order, with its orbitals, has less symmetry than the structure, and so adds to any difference between polarisations. Domains, or warmth, would average that part out.", "The lowest plasmon is taken as the first energy at which ε₁ rises through zero with an ε₂ under 2, or under 5 if that zero is sharp. The strongest peak of energy loss can lie far higher. Over 8 eV ε₁ often grazes zero, so the plasmon can be many eV wide, and another zero could have counted. Its energy hasn't been tested against measurement.", "The remaining notes are on the crystal's structure and ground state.", "r²SCAN can give a metal moments that are too large, or that the real one lacks, and can choose the wrong order."], "caution": "The crystal's structure or ground state is in some doubt; see the notes after the results.", "values": {"unscreened_plasma_energy_of_free_electrons_eV": 3.11, "lowest_plasmon_eV": 13.86, "interband_onset_eV": null, "reflectance_percent": {"450 nm": 49, "550 nm": 41, "633 nm": 37, "650 nm": 36}, "permittivity_at_633_nm": {"ε1": 6.7, "ε2": 11}, "dip_in_reflectance": {"wavelength_nm": 690, "reflectance_percent": 36}, "interband_ε2": {"0.5 eV": 129, "0.75 eV": 43, "1 eV": 14, "1.25 eV": 9.0, "1.5 eV": 9.9, "2 eV": 11, "3 eV": 13, "5 eV": 8.6}, "colour_CIELAB": {"L*": 70, "a*": -1, "b*": -7, "C*": 7}, "sunlight_absorbed_by_an_opaque_piece_percent": 48, "daylight_through_a_10_nm_film_percent": 32, "width_of_hyperbolic_range_eV": null, "absorption_of_a_small_sphere_in_water_um2_per_um3": {"400 to 700 nm": 14, "700 to 1350 nm": 11}, "mean_interband_ε2_from_800_to_2500_nm": 32}, "structure": {"cell": {"a": 6.508}, "sites": [["Sc", "8c", 0.25, 0.25, 0.25], ["Ni", "4a", 0, 0, 0], ["Ga", "4b", 0.5, 0.5, 0.5]], "relaxed_in": "r²SCAN", "starting_structure": "a calculated one from the Materials Project"}, "ground_state": {"method": "r²SCAN", "program": "dft", "energy_above_hull_meV_per_atom": 52, "magnetic_order": "antiferromagnetic"}, "notes_on_the_results": {"notes": ["The mean ε₁ first rises through zero at 1.47 eV, but with an ε₂ of 9.9 that is too damped to count as a plasmon. The lowest zero that is sharp, or has little loss, is the plasmon at 13.86 eV.", "Up to 8 eV, the mean ε₂ of the transitions between bands has a local peak of 17 at 2.6 eV. It is already over 1 at 0.3 eV, the lowest energy that is looked at, so no onset is given. A clear window, in which it stays under 1 just above the plasmon, is looked for only where the plasmon lies under 5 eV.", "Between 0.5 and 5 eV, a small sphere of it in water absorbs with its most prominent peak at 1.36 eV, where its cross-section for each volume is 16 μm² per μm³ and ε is −2.7 + 8.4i for the polarisation that absorbs most. By 5 eV that cross-section has risen further, to 62. The sphere's plasmon needs ε₁ near −3.5 and a small ε₂.", "From 3.91 eV to 4.07 eV, ε₁ is negative for one polarisation and positive for another, and that is the widest of several such stretches. But to count as hyperbolic it has to be larger in size than ε₂ in both, and no such range is 0.05 eV wide. Within that stretch it comes nearest at 3.96 eV, where ε is −0.29 + 13i along c and 0.67 + 14i along a.", "The order of its spins splits polarisations that the structure makes alike, so its contrast between polarisations and any hyperbolic range may owe something to that order, and aren't given as values.", "The remaining notes are on the crystal's structure and ground state.", "Another structure of this formula, one from Alexandria in space group P4/mmm, lies 19 meV per atom below the crystal."]}, "run_times": {"this_property": ["r²SCAN single point with independent-particle optics (8 atoms, 1,728 k-points, 126 bands, k·p interpolation between the k-points, spin-polarised): 75 s on 16 vCPUs (AMD EPYC)."]}}